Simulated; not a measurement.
{"material": "amorphous Si₀.₇Ti₀.₃O₂ on InP", "family": "amorphous insulators on silicon, germanium and other cubic channels", "design": {"channel": "InP", "host": "Si", "guest": "Ti", "share": 0.3, "nitrogen": 0}, "what": "one periodic stack of amorphous Si₀.₇Ti₀.₃O₂ and InP(001), with two interfaces", "formula": "In48Ti15O112P40Si35", "method": "A stack is periodic, with two abrupt interfaces on InP(001), and has no native oxide, interlayer, hydrogen or fixed charge. Both of the channel's faces end in In. The insulator has just enough extra anions to take the electrons of the faces' cut bonds. The insulator was melted and quenched between the faces by the learned potential PET-MAD, with every mass set to 25 u, under restraints that keep the channel whole, its back bonds free of anions, the anions apart and the film unpolarised. Then r²SCAN relaxed it for up to about eight steps at one k-point, with the channel's inner planes held, and lined up the two sides by the potentials at their atoms. The insulator's edges are medians over 6 cells of the glass alone, which PET-MAD quenched and r²SCAN relaxed. They are from PBE0 with 1/ε∞ of exact exchange, in one snapshot of PET-MAD's zero-point and 300 K vibrations. The channel's edges are HSE06's at r²SCAN's lattice, with the valence edge raised as spin–orbit coupling raises r²SCAN's. The code is our DFT code, but for the channel's lattice and spin–orbit shift and the glass's ε∞, which are VASP's.", "check_against_measurements": {"summary": "This method failed its check, against internal photoemission from one group on 12 channels and photoemission from seven groups on silicon. Between channels, a change in the insulator's conduction edge over the channel's valence edge was 0.68 eV off (root mean square), where 0.5 was allowed and predicting no change gives 0.70. A change of insulator was 0.69 eV off for electrons, against 0.64, and 0.87 for holes, against 0.92. Without silica, both were about twice as far off as predicting no change. Against internal photoemission, the conduction edges of insulators other than silica lay 0.5 eV too low on silicon, on average, and 0.5 eV too high on germanium. Barriers for holes were 0.7 eV too high on average, and Al₂O₃'s and HfO₂'s on silicon 0.9 to 2.3 eV too high. Nine of the alloy channels weren't compared, SiGe among them. The channel's gap, which the barrier for electrons subtracts, is unchecked, as are the density, the permittivity and the bonds.", "properties": {}}, "caveats": ["The potential feels no long-range field, and it sets where the ions near the interface end up, and so the interface's dipole. Melting eight pairs again in r²SCAN moved their mean barriers by up to 0.7 eV, and the standard errors leave that out.", "A stack has a gap if r²SCAN gives it over 0.3 eV at its one k-point. The others are averaged in, and the mean is unsound if they are the majority.", "By our own rule, a cell is partly crystallised if its cations' strongest Bragg peak is over half a perfect crystal's. Glassy ones have 0.15 to 0.4 of it, and some lie between.", "The hybrid's gaps of these glasses can miss those of real films by about 2 eV either way. Silica's is 9.9 eV against a measured 8.9 (Afanas'ev and Stesmans, 2000)."], "this_stack": {"electron_barrier_ev": 1.947, "hole_barrier_ev": 3.936, "r2scan_gap_at_one_k_point_ev": 1.443}, "mean_of_all_stacks": {"electron_barrier_ev": 2.582, "hole_barrier_ev": 3.3, "percent_with_a_gap": 100.0}, "partly_crystallised": false, "strongest_bragg_peak_of_the_cations": 0.228, "mean_atom_of_the_channel_faces": {"bonds_to_insulator_anions": 2.5, "bonds_to_insulator_cations": 0.312, "bonds_along_the_face": 0.0, "share_with_under_four_bonds": 0.0}, "largest_force_left_ev_angstrom": 0.091, "quench_ps": 13.8, "structure_from_learned_potential": {"lattice_angstrom": [[11.81, 0.0, 0.0], [0.0, 11.81, 0.0], [0.0, 0.0, 33.952]], "sites_fractional": [["In", 0.0098, 0.0092, 0.4251], ["In", 0.2606, 0.2586, 0.4237], ["In", 0.9867, 0.5024, 0.433], ["In", 0.2335, 0.7321, 0.436], ["In", 0.5552, 0.0394, 0.4581], ["In", 0.7696, 0.2527, 0.4378], ["In", 0.509, 0.5018, 0.4287], ["In", 0.7256, 0.7863, 0.4457], ["P", 0.1204, 0.3843, 0.3888], ["P", 0.3944, 0.1174, 0.3957], ["P", 0.1316, 0.8687, 0.3896], ["P", 0.3783, 0.6342, 0.3918], ["P", 0.6422, 0.3755, 0.3918], ["P", 0.878, 0.1339, 0.3876], ["P", 0.6197, 0.9006, 0.3952], ["P", 0.863, 0.642, 0.3959], ["In", 0.004, 0.255, 0.346], ["In", 0.2612, 0.0048, 0.3499], ["In", 0.9968, 0.7472, 0.3486], ["In", 0.2541, 0.5063, 0.3479], ["In", 0.5049, 0.2499, 0.3502], ["In", 0.7507, 0.0028, 0.3482], ["In", 0.5067, 0.762, 0.3501], ["In", 0.7564, 0.5082, 0.3487], ["P", 0.125, 0.125, 0.3044], ["P", 0.375, 0.375, 0.3044], ["P", 0.125, 0.625, 0.3044], ["P", 0.375, 0.875, 0.3044], ["P", 0.625, 0.125, 0.3044], ["P", 0.875, 0.375, 0.3044], ["P", 0.625, 0.625, 0.3044], ["P", 0.875, 0.875, 0.3044], ["In", 0.0, 0.0, 0.2609], ["In", 0.25, 0.25, 0.2609], ["In", 0.0, 0.5, 0.2609], ["In", 0.25, 0.75, 0.2609], ["In", 0.5, 0.0, 0.2609], ["In", 0.75, 0.25, 0.2609], ["In", 0.5, 0.5, 0.2609], ["In", 0.75, 0.75, 0.2609], ["P", 0.125, 0.375, 0.2174], ["P", 0.375, 0.125, 0.2174], ["P", 0.125, 0.875, 0.2174], ["P", 0.375, 0.625, 0.2174], ["P", 0.625, 0.375, 0.2174], ["P", 0.875, 0.125, 0.2174], ["P", 0.625, 0.875, 0.2174], ["P", 0.875, 0.625, 0.2174], ["In", 0.0, 0.25, 0.1739], ["In", 0.25, 0.0, 0.1739], ["In", 0.0, 0.75, 0.1739], ["In", 0.25, 0.5, 0.1739], ["In", 0.5, 0.25, 0.1739], ["In", 0.75, 0.0, 0.1739], ["In", 0.5, 0.75, 0.1739], ["In", 0.75, 0.5, 0.1739], ["P", 0.125, 0.125, 0.1304], ["P", 0.375, 0.375, 0.1304], ["P", 0.125, 0.625, 0.1304], ["P", 0.375, 0.875, 0.1304], ["P", 0.625, 0.125, 0.1304], ["P", 0.875, 0.375, 0.1304], ["P", 0.625, 0.625, 0.1304], ["P", 0.875, 0.875, 0.1304], ["In", 0.012, 0.9881, 0.0892], ["In", 0.2398, 0.26, 0.0866], ["In", 0.0081, 0.4985, 0.0845], ["In", 0.2531, 0.7452, 0.087], ["In", 0.4995, 0.9975, 0.0891], ["In", 0.7513, 0.2508, 0.0908], ["In", 0.498, 0.5031, 0.0883], ["In", 0.7517, 0.7442, 0.0865], ["P", 0.12, 0.3716, 0.0345], ["P", 0.3741, 0.1288, 0.05], ["P", 0.1325, 0.8669, 0.0412], ["P", 0.3657, 0.6117, 0.0434], ["P", 0.6299, 0.3783, 0.0503], ["P", 0.8894, 0.1275, 0.0547], ["P", 0.6105, 0.8611, 0.044], ["P", 0.8848, 0.6304, 0.0417], ["In", 0.9756, 0.2299, 0.9945], ["In", 0.2425, 0.0191, 0.0059], ["In", 0.998, 0.7615, 0.9924], ["In", 0.2763, 0.4715, 0.9924], ["In", 0.5082, 0.246, 0.0107], ["In", 0.7368, 0.0143, 0.0225], ["In", 0.4894, 0.7293, 0.9988], ["In", 0.7729, 0.4756, 0.0064], ["O", 0.0676, 0.9318, 0.6446], ["O", 0.1286, 0.0267, 0.8304], ["O", 0.3917, 0.2034, 0.6619], ["Si", 0.4587, 0.1642, 0.5441], ["O", 0.0635, 0.4143, 0.5233], ["Si", 0.9086, 0.8832, 0.504], ["O", 0.8002, 0.7328, 0.7117], ["O", 0.3842, 0.379, 0.4457], ["O", 0.779, 0.5418, 0.9458], ["Si", 0.1162, 0.6783, 0.8496], ["Si", 0.5983, 0.5938, 0.5018], ["O", 0.9145, 0.3656, 0.8137], ["O", 0.428, 0.3553, 0.8962], ["Si", 0.5113, 0.4592, 0.7062], ["O", 0.1257, 0.1278, 0.4471], ["Si", 0.6941, 0.3606, 0.6522], ["O", 0.8898, 0.9311, 0.6949], ["O", 0.4462, 0.8831, 0.5415], ["O", 0.8684, 0.9652, 0.5394], ["O", 0.8971, 0.5769, 0.572], ["O", 0.03, 0.2012, 0.5123], ["O", 0.9229, 0.1942, 0.9323], ["O", 0.8357, 0.6598, 0.8035], ["O", 0.038, 0.7526, 0.8183], ["O", 0.5202, 0.393, 0.7498], ["O", 0.6228, 0.6387, 0.4569], ["O", 0.2769, 0.4959, 0.5182], ["O", 0.0279, 0.2147, 0.8654], ["O", 0.9766, 0.3813, 0.6242], ["Si", 0.2118, 0.148, 0.9389], ["Ti", 0.9361, 0.5603, 0.9129], ["O", 0.6224, 0.4486, 0.6796], ["O", 0.2046, 0.6047, 0.8231], ["Ti", 0.8499, 0.6199, 0.5232], ["O", 0.5153, 0.0845, 0.8797], ["Si", 0.2229, 0.4725, 0.8139], ["Si", 0.4078, 0.8949, 0.7995], ["O", 0.5641, 0.6983, 0.53], ["O", 0.3311, 0.4606, 0.7853], ["O", 0.495, 0.018, 0.7045], ["O", 0.6414, 0.6889, 0.8463], ["O", 0.6278, 0.2495, 0.6371], ["Si", 0.6323, 0.1784, 0.7995], ["O", 0.5827, 0.1697, 0.5645], ["O", 0.9884, 0.7445, 0.6714], ["Ti", 0.1338, 0.5485, 0.5092], ["O", 0.042, 0.226, 0.7671], ["O", 0.1959, 0.7387, 0.8829], ["O", 0.8146, 0.3112, 0.9839], ["O", 0.2182, 0.8785, 0.5607], ["O", 0.2442, 0.116, 0.7709], ["O", 0.2884, 0.988, 0.6499], ["O", 0.2502, 0.8077, 0.4895], ["Ti", 0.1557, 0.1887, 0.7321], ["O", 0.3214, 0.1981, 0.8595], ["Ti", 0.7191, 0.7902, 0.8966], ["Si", 0.5057, 0.38, 0.934], ["O", 0.9583, 0.0046, 0.8815], ["Ti", 0.9293, 0.3931, 0.6884], ["Si", 0.7625, 0.6188, 0.8401], ["O", 0.2082, 0.0606, 0.5156], ["O", 0.7438, 0.4847, 0.8418], ["O", 0.2739, 0.5529, 0.9395], ["O", 0.261, 0.2902, 0.716], ["Si", 0.454, 0.5008, 0.7708], ["O", 0.6884, 0.0914, 0.8311], ["O", 0.1288, 0.1477, 0.9784], ["O", 0.4263, 0.3721, 0.9745], ["O", 0.2424, 0.4065, 0.8557], ["Si", 0.3234, 0.3164, 0.6742], ["O", 0.4448, 0.0842, 0.505], ["Si", 0.9403, 0.7345, 0.7847], ["Si", 0.8136, 0.8637, 0.7271], ["O", 0.6068, 0.2901, 0.9413], ["O", 0.6326, 0.1232, 0.7562], ["O", 0.6596, 0.8723, 0.5658], ["O", 0.9061, 0.5447, 0.6826], ["O", 0.447, 0.7839, 0.8215], ["O", 0.5475, 0.0438, 0.627], ["Si", 0.0651, 0.0804, 0.869], ["O", 0.9698, 0.4053, 0.9116], ["O", 0.6513, 0.9098, 0.873], ["Ti", 0.7345, 0.1969, 0.9533], ["O", 0.9086, 0.3474, 0.4668], ["O", 0.3216, 0.084, 0.9562], ["O", 0.943, 0.408, 0.7407], ["Si", 0.5693, 0.8368, 0.5309], ["O", 0.0524, 0.2826, 0.6868], ["Ti", 0.4255, 0.0572, 0.6579], ["Ti", 0.9021, 0.9877, 0.9327], ["O", 0.8248, 0.769, 0.5051], ["O", 0.3712, 0.0947, 0.5739], ["O", 0.8867, 0.9287, 0.4601], ["Ti", 0.3233, 0.9802, 0.541], ["Si", 0.9521, 0.8703, 0.6567], ["O", 0.6256, 0.715, 0.9294], ["Si", 0.9203, 0.6666, 0.7025], ["Si", 0.1577, 0.0289, 0.654], ["Si", 0.7908, 0.3579, 0.8324], ["O", 0.1398, 0.0699, 0.6997], ["O", 0.5095, 0.5671, 0.8074], ["O", 0.9844, 0.666, 0.7459], ["O", 0.0283, 0.5938, 0.8716], ["Si", 0.4306, 0.1285, 0.8462], ["O", 0.0026, 0.6309, 0.9517], ["O", 0.6676, 0.161, 0.4714], ["O", 0.7005, 0.2957, 0.8042], ["O", 0.6913, 0.922, 0.7319], ["O", 0.8281, 0.0639, 0.9739], ["O", 0.133, 0.6737, 0.54], ["O", 0.7988, 0.3205, 0.6801], ["Si", 0.6293, 0.1398, 0.6078], ["O", 0.4084, 0.4205, 0.6787], ["O", 0.1567, 0.0733, 0.9043], ["O", 0.4221, 0.2943, 0.5374], ["O", 0.2762, 0.8927, 0.7841], ["O", 0.0387, 0.852, 0.5114], ["O", 0.7429, 0.4274, 0.6143], ["O", 0.9533, 0.5732, 0.4907], ["O", 0.865, 0.8683, 0.62], ["Ti", 0.7839, 0.9451, 0.583], ["O", 0.8201, 0.6645, 0.8814], ["Si", 0.9383, 0.2799, 0.8949], ["O", 0.4997, 0.1944, 0.8127], ["Si", 0.1612, 0.8031, 0.526], ["O", 0.4316, 0.6414, 0.8776], ["Si", 0.3022, 0.316, 0.8837], ["O", 0.7179, 0.5432, 0.5186], ["O", 0.3819, 0.7614, 0.952], ["Si", 0.2341, 0.0169, 0.8015], ["O", 0.5616, 0.5025, 0.9264], ["O", 0.8125, 0.2935, 0.8741], ["O", 0.6179, 0.6018, 0.9932], ["O", 0.5043, 0.4956, 0.4949], ["O", 0.2311, 0.2788, 0.923], ["O", 0.1154, 0.4219, 0.7917], ["O", 0.2383, 0.2716, 0.4872], ["O", 0.2322, 0.352, 0.6407], ["O", 0.614, 0.8848, 0.488], ["O", 0.6389, 0.1384, 0.9932], ["Ti", 0.367, 0.3881, 0.4998], ["Si", 0.5031, 0.6684, 0.839], ["O", 0.1445, 0.5858, 0.4563], ["O", 0.1253, 0.1371, 0.626], ["O", 0.7233, 0.0945, 0.9096], ["Si", 0.6491, 0.5891, 0.9468], ["Si", 0.6488, 0.0467, 0.8741], ["Ti", 0.3172, 0.6771, 0.9138], ["Si", 0.5839, 0.003, 0.7395], ["Ti", 0.873, 0.4322, 0.5867], ["Si", 0.0045, 0.3532, 0.7783], ["O", 0.8825, 0.8532, 0.7694], ["O", 0.002, 0.913, 0.9616], ["O", 0.4686, 0.5759, 0.7296], ["O", 0.7536, 0.0837, 0.6041], ["Si", 0.9667, 0.3236, 0.5104], ["O", 0.872, 0.3342, 0.5455], ["O", 0.3651, 0.0111, 0.8284], ["O", 0.809, 0.8614, 0.9292], ["Si", 0.1517, 0.1635, 0.4929], ["Ti", 0.0972, 0.284, 0.6361], ["O", 0.5106, 0.9433, 0.775]]}, "structure_after_r2scan": {"lattice_angstrom": [[11.81, 0.0, 0.0], [0.0, 11.81, 0.0], [0.0, 0.0, 33.952]], "sites_fractional": [["In", 0.0041, 0.004, 0.4249], ["In", 0.2577, 0.2573, 0.4216], ["In", 0.9832, 0.499, 0.4321], ["In", 0.2319, 0.7284, 0.4348], ["In", 0.5508, 0.0338, 0.4546], ["In", 0.7671, 0.2499, 0.4364], ["In", 0.5071, 0.501, 0.4269], ["In", 0.7254, 0.7846, 0.4437], ["P", 0.1175, 0.3837, 0.388], ["P", 0.3923, 0.1145, 0.3953], ["P", 0.1292, 0.867, 0.3894], ["P", 0.3772, 0.6335, 0.3906], ["P", 0.6407, 0.3737, 0.391], ["P", 0.8756, 0.1304, 0.3869], ["P", 0.6166, 0.8974, 0.3934], ["P", 0.8608, 0.6412, 0.3957], ["In", 0.0024, 0.2527, 0.3459], ["In", 0.2587, 0.0032, 0.3498], ["In", 0.9949, 0.7454, 0.3486], ["In", 0.2525, 0.5048, 0.3477], ["In", 0.503, 0.2478, 0.3501], ["In", 0.7487, 0.0003, 0.3476], ["In", 0.5061, 0.7602, 0.3492], ["In", 0.7556, 0.5075, 0.3486], ["P", 0.125, 0.125, 0.3044], ["P", 0.375, 0.375, 0.3044], ["P", 0.125, 0.625, 0.3044], ["P", 0.375, 0.875, 0.3044], ["P", 0.625, 0.125, 0.3044], ["P", 0.875, 0.375, 0.3044], ["P", 0.625, 0.625, 0.3044], ["P", 0.875, 0.875, 0.3044], ["In", 0.0, 0.0, 0.2609], ["In", 0.25, 0.25, 0.2609], ["In", 0.0, 0.5, 0.2609], ["In", 0.25, 0.75, 0.2609], ["In", 0.5, 0.0, 0.2609], ["In", 0.75, 0.25, 0.2609], ["In", 0.5, 0.5, 0.2609], ["In", 0.75, 0.75, 0.2609], ["P", 0.125, 0.375, 0.2174], ["P", 0.375, 0.125, 0.2174], ["P", 0.125, 0.875, 0.2174], ["P", 0.375, 0.625, 0.2174], ["P", 0.625, 0.375, 0.2174], ["P", 0.875, 0.125, 0.2174], ["P", 0.625, 0.875, 0.2174], ["P", 0.875, 0.625, 0.2174], ["In", 0.0, 0.25, 0.1739], ["In", 0.25, 0.0, 0.1739], ["In", 0.0, 0.75, 0.1739], ["In", 0.25, 0.5, 0.1739], ["In", 0.5, 0.25, 0.1739], ["In", 0.75, 0.0, 0.1739], ["In", 0.5, 0.75, 0.1739], ["In", 0.75, 0.5, 0.1739], ["P", 0.125, 0.125, 0.1304], ["P", 0.375, 0.375, 0.1304], ["P", 0.125, 0.625, 0.1304], ["P", 0.375, 0.875, 0.1304], ["P", 0.625, 0.125, 0.1304], ["P", 0.875, 0.375, 0.1304], ["P", 0.625, 0.625, 0.1304], ["P", 0.875, 0.875, 0.1304], ["In", 0.0109, 0.9889, 0.0885], ["In", 0.2391, 0.2597, 0.0862], ["In", 0.0073, 0.4988, 0.0838], ["In", 0.2518, 0.7456, 0.0863], ["In", 0.4998, 0.9961, 0.0885], ["In", 0.7513, 0.2504, 0.0906], ["In", 0.4975, 0.5032, 0.0876], ["In", 0.7508, 0.744, 0.0859], ["P", 0.1167, 0.3686, 0.0329], ["P", 0.3718, 0.1268, 0.0487], ["P", 0.1292, 0.8656, 0.0392], ["P", 0.3639, 0.6106, 0.0416], ["P", 0.6271, 0.3748, 0.0492], ["P", 0.8873, 0.1272, 0.0529], ["P", 0.6075, 0.8574, 0.0417], ["P", 0.8815, 0.6279, 0.0396], ["In", 0.9703, 0.2279, 0.992], ["In", 0.2402, 0.0184, 0.0046], ["In", 0.996, 0.7558, 0.9907], ["In", 0.2738, 0.4698, 0.9911], ["In", 0.5055, 0.2439, 0.0091], ["In", 0.7339, 0.0126, 0.0215], ["In", 0.4861, 0.7258, 0.9952], ["In", 0.7667, 0.4734, 0.0047], ["O", 0.0633, 0.9153, 0.6441], ["O", 0.1184, 0.0211, 0.8278], ["O", 0.3793, 0.1865, 0.662], ["Si", 0.4551, 0.1614, 0.5406], ["O", 0.0622, 0.4098, 0.5197], ["Si", 0.9044, 0.8787, 0.5028], ["O", 0.7901, 0.7201, 0.7086], ["O", 0.379, 0.3805, 0.4433], ["O", 0.7729, 0.5373, 0.9427], ["Si", 0.1059, 0.6695, 0.8465], ["Si", 0.5962, 0.5921, 0.4999], ["O", 0.902, 0.3565, 0.8091], ["O", 0.421, 0.3477, 0.8937], ["Si", 0.5013, 0.4463, 0.7038], ["O", 0.1193, 0.1279, 0.444], ["Si", 0.6848, 0.3485, 0.6508], ["O", 0.8777, 0.9176, 0.6907], ["O", 0.4427, 0.8811, 0.5393], ["O", 0.8655, 0.9659, 0.5369], ["O", 0.894, 0.5626, 0.5719], ["O", 0.029, 0.1958, 0.5107], ["O", 0.9148, 0.1893, 0.9295], ["O", 0.8258, 0.6536, 0.801], ["O", 0.0308, 0.7445, 0.8143], ["O", 0.5086, 0.3813, 0.7474], ["O", 0.6225, 0.637, 0.455], ["O", 0.2736, 0.4975, 0.5159], ["O", 0.0185, 0.2093, 0.8622], ["O", 0.969, 0.3659, 0.6225], ["Si", 0.2035, 0.1407, 0.9365], ["Ti", 0.9271, 0.5552, 0.911], ["O", 0.6145, 0.4377, 0.678], ["O", 0.19, 0.5937, 0.8191], ["Ti", 0.8476, 0.6128, 0.5235], ["O", 0.5069, 0.0813, 0.8779], ["Si", 0.213, 0.4617, 0.8117], ["Si", 0.3982, 0.8873, 0.798], ["O", 0.5607, 0.6961, 0.528], ["O", 0.3199, 0.4513, 0.7824], ["O", 0.4905, 0.002, 0.7027], ["O", 0.6307, 0.6806, 0.8429], ["O", 0.6152, 0.2382, 0.6366], ["Si", 0.6234, 0.1688, 0.7974], ["O", 0.5773, 0.1638, 0.5627], ["O", 0.9771, 0.7295, 0.6682], ["Ti", 0.1295, 0.547, 0.5075], ["O", 0.0293, 0.2117, 0.7637], ["O", 0.1877, 0.7296, 0.879], ["O", 0.8074, 0.308, 0.9806], ["O", 0.2112, 0.878, 0.5584], ["O", 0.2377, 0.1092, 0.7691], ["O", 0.2832, 0.9722, 0.6458], ["O", 0.2488, 0.8018, 0.4885], ["Ti", 0.1473, 0.1778, 0.73], ["O", 0.3128, 0.1931, 0.8563], ["Ti", 0.7074, 0.7849, 0.8946], ["Si", 0.5004, 0.3731, 0.9313], ["O", 0.9476, 0.9992, 0.8786], ["Ti", 0.9218, 0.3796, 0.6853], ["Si", 0.7528, 0.6124, 0.8377], ["O", 0.2076, 0.0533, 0.5099], ["O", 0.7349, 0.4781, 0.8383], ["O", 0.2674, 0.5452, 0.9366], ["O", 0.2491, 0.2834, 0.7142], ["Si", 0.4428, 0.4904, 0.7679], ["O", 0.6793, 0.083, 0.8292], ["O", 0.1213, 0.1413, 0.9758], ["O", 0.4232, 0.3681, 0.972], ["O", 0.2351, 0.4007, 0.854], ["Si", 0.3138, 0.3026, 0.6725], ["O", 0.4434, 0.0806, 0.502], ["Si", 0.9322, 0.7238, 0.7816], ["Si", 0.8048, 0.8511, 0.7241], ["O", 0.6015, 0.2829, 0.9374], ["O", 0.6266, 0.1127, 0.754], ["O", 0.6561, 0.8712, 0.5635], ["O", 0.8951, 0.5309, 0.6789], ["O", 0.4359, 0.7733, 0.8182], ["O", 0.5354, 0.034, 0.6237], ["Si", 0.0548, 0.0749, 0.8667], ["O", 0.9616, 0.4, 0.9085], ["O", 0.6368, 0.9024, 0.8703], ["Ti", 0.7291, 0.192, 0.9514], ["O", 0.9075, 0.3415, 0.4648], ["O", 0.3138, 0.076, 0.9527], ["O", 0.9425, 0.398, 0.737], ["Si", 0.5659, 0.8344, 0.5287], ["O", 0.0435, 0.265, 0.6838], ["Ti", 0.4184, 0.0418, 0.657], ["Ti", 0.8925, 0.9814, 0.9303], ["O", 0.8261, 0.7633, 0.5074], ["O", 0.363, 0.0961, 0.5697], ["O", 0.8761, 0.9166, 0.4578], ["Ti", 0.3187, 0.9774, 0.5384], ["Si", 0.9447, 0.8563, 0.6538], ["O", 0.6147, 0.7082, 0.9274], ["Si", 0.9094, 0.6523, 0.6997], ["Si", 0.1534, 0.0138, 0.6516], ["Si", 0.7805, 0.3505, 0.8294], ["O", 0.1405, 0.0589, 0.697], ["O", 0.4995, 0.5586, 0.8038], ["O", 0.9734, 0.6515, 0.743], ["O", 0.0145, 0.5883, 0.8681], ["Si", 0.4219, 0.1221, 0.8442], ["O", 0.9963, 0.6261, 0.9487], ["O", 0.6633, 0.155, 0.468], ["O", 0.689, 0.2879, 0.8016], ["O", 0.6831, 0.909, 0.7303], ["O", 0.8222, 0.0583, 0.9716], ["O", 0.119, 0.675, 0.5374], ["O", 0.7903, 0.3072, 0.6783], ["Si", 0.6194, 0.1309, 0.6063], ["O", 0.402, 0.4046, 0.6751], ["O", 0.1479, 0.0679, 0.9013], ["O", 0.423, 0.2923, 0.5332], ["O", 0.2674, 0.8872, 0.782], ["O", 0.0383, 0.8578, 0.5061], ["O", 0.7325, 0.4125, 0.6121], ["O", 0.9464, 0.5668, 0.4893], ["O", 0.8633, 0.8582, 0.6155], ["Ti", 0.7809, 0.9421, 0.5805], ["O", 0.8086, 0.6597, 0.8788], ["Si", 0.9296, 0.2748, 0.8922], ["O", 0.49, 0.1836, 0.8094], ["Si", 0.1557, 0.8024, 0.5237], ["O", 0.4217, 0.6311, 0.8745], ["Si", 0.2947, 0.3093, 0.8818], ["O", 0.7144, 0.5395, 0.517], ["O", 0.3744, 0.7542, 0.9484], ["Si", 0.2256, 0.0106, 0.7999], ["O", 0.557, 0.4949, 0.9224], ["O", 0.8043, 0.2872, 0.871], ["O", 0.6104, 0.5919, 0.9903], ["O", 0.5009, 0.4953, 0.4924], ["O", 0.2229, 0.2714, 0.9205], ["O", 0.1084, 0.4037, 0.79], ["O", 0.2354, 0.2686, 0.4849], ["O", 0.2234, 0.3341, 0.6381], ["O", 0.6113, 0.8802, 0.4858], ["O", 0.6337, 0.1337, 0.991], ["Ti", 0.3633, 0.3882, 0.4972], ["Si", 0.4929, 0.6586, 0.8361], ["O", 0.1388, 0.585, 0.4549], ["O", 0.1175, 0.1193, 0.6227], ["O", 0.7166, 0.0861, 0.9074], ["Si", 0.6419, 0.5815, 0.9441], ["Si", 0.6394, 0.0397, 0.8725], ["Ti", 0.3086, 0.6697, 0.9111], ["Si", 0.5773, 0.9915, 0.7385], ["Ti", 0.865, 0.4195, 0.5857], ["Si", 0.9961, 0.34, 0.7756], ["O", 0.8776, 0.8424, 0.7653], ["O", 0.9924, 0.9026, 0.9572], ["O", 0.4563, 0.563, 0.7261], ["O", 0.7455, 0.0776, 0.6031], ["Si", 0.9655, 0.3182, 0.5084], ["O", 0.8701, 0.3265, 0.5434], ["O", 0.3563, 0.0036, 0.827], ["O", 0.7957, 0.8565, 0.9269], ["Si", 0.1494, 0.1601, 0.4898], ["Ti", 0.0885, 0.2659, 0.6335], ["O", 0.5021, 0.9362, 0.7742]]}, "definitions": "The barrier for holes is the channel's valence edge less the insulator's, and that for electrons is the insulator's conduction edge less the channel's. By our own rule, the glass's valence edge passes over one filled level for every 20 anions, which in oxides usually puts it 0.2 to 0.7 eV under the highest, and with nitrogen can put it further. Its conduction edge passes over up to as many empty levels that are spread over fewer than ten atoms.", "run_times": ["r²SCAN and HSE06 on the channel's crystal in our DFT code (8 atoms): 28 s on 16 vCPUs (AMD EPYC).", "melt, quench and vibrations of the glass with PET-MAD, 6 runs (111 atoms): 951 to 2,157 s each on 4 vCPUs (AMD EPYC, Intel Xeon).", "r²SCAN relaxation of the glass in our DFT code, 6 runs (111 atoms): 108 to 285 s each on 16 vCPUs (AMD EPYC).", "levels of the glass in our DFT code, once with HSE06 and twice with dielectric-dependent PBE0, 6 runs (111 atoms): 272 to 908 s each on 16 vCPUs (AMD EPYC, Intel Xeon).", "melt and quench of the insulator on the channel with PET-MAD, 10 runs (250 atoms): 1,313 to 2,666 s each on 16 vCPUs (AMD EPYC).", "r²SCAN relaxation of the stack in our DFT code, 10 runs (250 atoms): 185 to 471 s each on 16 vCPUs (AMD EPYC, Intel Xeon)."]}